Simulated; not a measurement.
{"formula": "YV2Al20", "space_group": "Fd-3m", "property": "Bader charges", "method": {"name": "r²SCAN, with Bader's analysis of the density", "program": "our DFT code", "known_error": "In our tests on over 100 crystals, our DFT code's and VASP's mean charges of an element differed by 0.01 e in the median, and by about 0.3 e at most, in perchlorates, where our DFT code's match a calculation with all the electrons."}, "notes": ["A Bader charge is not an oxidation state: in a salt it's usually smaller, and in an alloy it also counts how the atoms share the space.", "Our own script averages the atoms' charges, and gives any maximum of the density on a bond between two like atoms of a non-metal or metalloid to those atoms.", "Electrons between the atoms, as in an electride, count as an atom's unless the density has a maximum there."], "structure": {"origin_choice": 2, "cell": {"a": 14.397}, "sites": [["Y", "8a", 0.125, 0.125, 0.125], ["V", "16d", 0.5, 0.5, 0.5], ["Al", "16c", 0, 0, 0], ["Al", "48f", 0.4868, 0.125, 0.125], ["Al", "96g", 0.0589, 0.0589, 0.3257]], "relaxed_in": "r²SCAN", "starting_structure": "a measured one from the Crystallography Open Database"}, "values": {"mean_charges_e": {"Y": 1.48, "V": -0.41, "Al": -0.03}, "mean_basin_volumes_Å3": {"Y": 15.7, "V": 15.0, "Al": 16.4}}, "ground_state": {"method": "r²SCAN", "program": "our DFT code", "energy_above_hull_meV_per_atom": 0, "magnetic_order": "none"}, "run_times": {"this_property": ["Our DFT code, r²SCAN single point with Bader charges (46 atoms, 5×5×5 k-mesh): 77 s on 16 vCPUs (AMD EPYC)."]}}